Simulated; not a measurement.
{"formula": "ZrRuP", "space_group": "P-62m", "property": "phonon-limited electrical resistivity", "method": {"name": "An attempt at harmonic phonons and their coupling to the electrons by linear response in r²SCAN, without spin–orbit coupling, and then at the Boltzmann equation, whose result our own script scales to the converged plasma energy", "program": "dft"}, "notes": ["The DFT code relaxed the crystal again in r²SCAN, where its volume is the same. Linear response gave its harmonic phonons and their coupling to the electrons, on a mesh that stands for a supercell 11 Å wide. The electrons' smearing of 0.4 eV, with which the phonons were calculated, can hide a weak charge-density wave. For the sums over the Fermi surface, the phonons and their coupling were interpolated onto a much denser mesh.", "The remaining notes are on the crystal's structure and ground state.", "A real form can lie above another if it is made at high pressure or temperature. DFT can also misrank two forms, as r²SCAN puts rutile above anatase, and hcp Co above bcc."], "caution": "Some of these results are doubtful; see the notes after them.", "structure": {"cell": {"a": 6.443, "c": 3.811}, "sites": [["Zr", "3f", 0.4165, 0, 0], ["Ru", "3g", 0.7552, 0, 0.5], ["P", "1a", 0, 0, 0], ["P", "2d", "1/3", "2/3", 0.5]], "relaxed_in": "r²SCAN", "starting_structure": "a calculated one from the Materials Project"}, "values": {"resistivity_300K_microohm_cm": null}, "ground_state": {"method": "r²SCAN", "program": "dft", "energy_above_hull_meV_per_atom": 17, "magnetic_order": "none"}, "notes_on_the_results": {"notes": ["No value is given. Its Fermi surface has features that are too fine for the mesh. There were 2 runs, in which the phonons' mesh, the k-points and the Fermi surface's mesh stood for supercells of the following widths. At 11, 34 and 91 Å, the Fermi surface wasn't well resolved, and λ was 1.80. At 11, 34 and 137 Å, the same happened. No larger mesh was tried, by our limits on a calculation's memory and time.", "The run's numbers follow all the same. They may be far off.", "By the Boltzmann equation, phonons give a perfect crystal 189 μΩ cm at 300 K, as the inverse of its mean conductivity. It is 453 in the plane of a and b, and 87.5 along c.", "Carriers, in r²SCAN: a plasma energy of 2.96 eV, 0.92 states per eV per atom at the Fermi level, and a root mean square speed of 0.23 × 10⁶ m/s. The plasma energy is a root mean square over directions. It is 2.02 in the plane of a and b, and 4.25 along c. The density of states is averaged over much less than 0.1 eV, and a mean over that range differs from it.", "Scattering: λ = 1.80, and λ_tr = 1.80 with each collision counted by how much it turns the current. Half of λ_tr comes from phonons under 13.4 meV. The lifetime, by Drude's formula, is 2.95 fs.", "In μΩ cm, the resistivity is 1207 λ_tr over the square of the plasma energy in eV, times 0.96 for how fully 300 K excites the phonons, and times 0.79 for the rest: the current favours the states that scatter least, and the bands change within kT of the Fermi level. With only the temperature and the phonons' excitation changed, as in Ziman's formula, it rises by 0.361% per K at 300 K, and falls to 32.3 μΩ cm at 77 K, where that formula errs high. Half of the resistivity at 77 K comes from phonons under 11.4 meV.", "The mean free path, weighted by the current, is 0.966 nm. That is so short that a real crystal's resistivity would begin to saturate, below this value. A square wire 8 nm wide along c, the best of three directions at right angles, would have 91.5 μΩ cm, if its walls scatter every electron diffusely. Wires in other directions may differ: in our two tests on cubic metals, they gave up to 7% more in NiAl, and about twice as much in ReO₃.", "By Drude's formula, the resistivity is scaled from the plasma energy on the Fermi surface's mesh to the converged one. The mean free path isn't scaled, and its change with the mesh isn't given. With an eighth of the points on the mesh for the Fermi surface, the resistivity comes out within 1%, and the wire's differs by under 1%. The density of states on the mesh for the Fermi surface is 16% above the converged one, so λ is probably about as much too high. The figure that is given for the states at the Fermi level is the converged one, and not the mesh's. These numbers are from the run at 11, 34 and 137 Å. At q = (0, 0, 0.5) and q = (0.5, 0, 0.5) in the reciprocal axes of the cell that is given, where a distortion would double the primitive cell, the phonons are merely interpolated, so an instability there could be missed.", "Its λ is over 1.3, and one so large is often overstated. In our test, three compounds with one got about two to four times the λ that measurements give. The resistivity rises with λ. The Fermi level lies on a narrow peak, where the density of states is 73% above its mean over about 0.2 eV either way. The smeared phonons don't feel that peak, and scattering would wash it out, so λ may be too high.", "The remaining notes are on the crystal's structure and ground state.", "The crystal lies 17 meV per atom above another structure of this formula, one from the Materials Project in space group Pnma."], "on_the_method": {"known_error": "In our tests it gave 0.35 to 1.6 times the measured resistivities of 37 compounds, and typically 0.85 times. Those runs had passed the checks that this one failed."}}, "run_times": {"this_property": ["r²SCAN single point, 2 runs (9 atoms): 10 s (96 k-points) and 27 s (832 k-points) on 4 vCPUs (Intel Xeon).", "r²SCAN relaxation (9 atoms, 360 k-points, 2 steps): 20 s on 4 vCPUs (Intel Xeon).", "r²SCAN DFPT electron–phonon coupling with its ground state, Boltzmann resistivity and Eliashberg equations, 2 runs (9 atoms, 324 k-points, 12-point q-mesh): 19 min (6,144-point fine k- and q-mesh) and 20 min (20,736-point fine k- and q-mesh) on 60 vCPUs (Intel Xeon).", "Together these used 39 vCPU-hours."]}}